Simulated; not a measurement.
{"formula": "TlBF4", "space_group": "Pnma", "property": "surface energy and band edges", "of": {"face": "(1 0 1)", "termination": "Tl, with 2 F at 0.56 Å beneath it as cut"}, "method": {"name": "r²SCAN on a slab, with HSE06 for the band edges that are marked so", "program": "dft", "known_error": "In our tests on ten faces, ionisation energies were on average 0.4 eV off in HSE06 and 0.8 in r²SCAN, and up to 1.1 and 1.7 too low (MgO), and seven faces' affinities 0.3 and 0.4 eV off on average, and up to 0.9 and 1.2; the surface energy is untested."}, "notes": ["The slab is bare and stoichiometric. A learned potential (PET-OMat) chose its cut and starting positions, from which r²SCAN relaxed it, with its middle held. A reconstruction may have been missed.", "The remaining notes are on the crystal's structure and ground state.", "Without spin–orbit coupling, the gap in r²SCAN of a halide of Tl or Pb is typically about 10% too narrow.", "With spin–orbit coupling a gap in r²SCAN is usually too narrow, so it needn't be nearer the real one than the gap without."], "caution": "Some of these results are doubtful; see the notes after them.", "structure": {"cell": {"a": 9.136, "b": 5.56, "c": 7.265}, "sites": [["Tl", "4c", 0.1839, 0.25, 0.1653], ["B", "4c", 0.0655, 0.25, 0.6914], ["F", "4c", 0.1807, 0.25, 0.5641], ["F", "4c", 0.4305, 0.25, 0.8968], ["F", "8d", 0.0778, 0.0444, 0.8044]], "relaxed_in": "r²SCAN", "starting_structure": "a measured one from the Crystallography Open Database", "slab": {"atoms": 72, "thickness_A": 17.1, "surface_cell": {"a": 5.56, "b": 11.67, "gamma": 90.0}}}, "values": {"surface_energy_J_per_m2": 0.15, "ionisation_energy_eV": 7.54, "electron_affinity_eV": 1.41, "ionisation_energy_hse06_eV": 7.95, "electron_affinity_hse06_eV": 1.09, "gap_at_face_eV": 6.13, "tensile_surface_stress_averaged_over_directions_N_per_m": 0.2, "outer_atoms_move_out_from_slab_middle_A": {"Tl": -0.36}}, "ground_state": {"method": "r²SCAN", "program": "dft", "energy_above_hull_meV_per_atom": 0, "magnetic_order": "none"}, "notes_on_the_results": {"notes": ["The face is weakly bound and r²SCAN lacks long-range dispersion forces, so its surface energy may be too low.", "The gap is wider than any in our tests, so the band edges may be off by more than in those.", "The cut breaks 15.4 Tl–F (2.90 to 3.02 Å) bonds per nm², besides 6.2 Tl–F (3.41 Å) contacts, for the two new faces together.", "The values leave out spin–orbit coupling, which takes the crystal's gap from 6.13 to 5.81 eV, and can move both band edges."]}, "run_times": {"this_property": ["The learned potential PET-OMat, first guess at the structure, which DFT may not use (24 atoms): 18 s on 4 vCPUs (AMD EPYC).", "The learned potential PET-OMat, screening and relaxations of candidate slabs, 5 runs: from 2.2 min (at most 128 atoms, 1 face) to 12 min (at most 128 atoms, 12 faces) on 16 vCPUs (AMD EPYC), summing to 29 min.", "r²SCAN relaxation in a fixed cell, 7 runs (cell with vacuum): from 20 s (48 atoms, 6 k-points, 5 steps) to 56 s (48 atoms, 9 k-points, 13 steps) on 16 vCPUs (AMD EPYC), summing to 3.9 min.", "r²SCAN single point, 8 runs (cell with vacuum): from 13 s (48 atoms, 6 k-points) to 30 s (72 atoms, 8 k-points) on 16 vCPUs (AMD EPYC), summing to 2.6 min.", "r²SCAN single point, 5 runs: from 16 s (24 atoms, 36 k-points) to 30 s (48 atoms, 6 k-points, cell with vacuum) on 4 vCPUs (AMD EPYC), summing to 1.9 min.", "r²SCAN single point with band energies, 3 runs (72 atoms, cell with vacuum): from 37 s (12 k-points, bands at 22 k-points) to 57 s (8 k-points, bands at 18 k-points) on 16 vCPUs (AMD EPYC), summing to 2.3 min.", "r²SCAN single point with band energies, 2 runs (24 atoms, bands at 1 k-point): 11 s (18 k-points) and 12 s (24 k-points) on 4 vCPUs (AMD EPYC).", "HSE06 single point with band energies (24 atoms, 18 k-points, bands at 3 k-points): 19 s on 16 vCPUs (AMD EPYC).", "HSE06 single point, 3 runs (48 atoms, 6 k-points, cell with vacuum): 56 to 90 s each on 16 vCPUs (AMD EPYC), summing to 3.4 min.", "Together these used 11 vCPU-hours.", "These runs were for 4 cuts of its faces together."]}}